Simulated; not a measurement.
{"material": "amorphous SiO₂/largely crystalline HfO₂ with an oxide layer of 75% Te and 25% La", "family": "dipole layers between amorphous silica and largely crystalline hafnia", "design": {"dopant": "Te", "codopant": "La", "share": 25}, "added_cations_1e14_per_cm2": {"La": 1.81, "Te": 5.44}, "method": "Learned potentials made this structure. NEP89 quenched the two films, and PET-MAD relaxed them, and then, with every mass set to 25 u, melted the middle of the stack at 5000 K, held it at 3200 K for 4.5 ps, cooled it to 1400 K in 9 ps and then to 100 K, and relaxed it. r²SCAN at 500 eV (PAW, Γ point, dipole correction) then relaxed it for up to 12 steps, towards 0.12 eV/Å. Atoms tagged 0 stayed where the potentials put them, and those tagged 2 moved as one body. The undoped stacks' and crystalline oxides' values were calculated beforehand in the DFT code, with the same PAW files. A threshold shift is the vacuum step of a blank, which is the same stack with a layer of HfO₂, less this stack's.", "check_against_measurements": "This method missed its check: for six elements, differences between mean shifts were 0.32 V off, where 0.25 was allowed and predicting no change gives 0.44. That supports a large change's direction, and not its size. The other quantities are unchecked. No measured shift was compared for Te.", "limits": "There is no silicon channel, gate metal or fixed charge, and the layer was put at the interface by hand. The potentials have no explicit long-range electrostatics. PET-MAD's energies favour large dipoles more than r²SCAN's do, so it probably exaggerates differences between layers. The slab's free faces can set its gap. The melt's height is fixed by an assumed volume for each oxide, which the added thickness mostly repeats.", "note": "This is one small glass. Its step scatters from glass to glass by 0.6 to 1.2 V, depending on the layer, so only the mean of many is a prediction. A state's shares are as the DFT code divides it among the atoms, and another division would give other shares.", "zero_of_the_shifts": "The blank only adds HfO₂ to HfO₂, which should shift nothing, yet its vacuum step lies 0.26 ± 0.05 V from that of the stack with no layer, for an unknown cause. So the zero of these shifts is unsure by about that much, and those from the blank were mostly more negative than the measured ones.", "threshold_shift_of_all_cells_V": {"mean": -0.716, "standard_error": 0.081, "cells": 128, "mean_from_the_stack_with_no_layer": -0.451}, "r2SCAN": {"vacuum_step_hafnia_less_silica_eV": 0.346, "slab_gap_eV": 2.965, "highest_filled_state_shares": {"Si": 0.0, "O": 0.95, "Hf": 0.05, "Te": 0.0, "La": 0.0}, "lowest_empty_state_shares": {"Si": 0.01, "O": 0.46, "Hf": 0.01, "Te": 0.5, "La": 0.02}, "threshold_shift_V": -1.874, "largest_force_left_eV_per_angstrom": 0.046, "dopants": {"La": {"effective_coordination_number": 7.31, "oxygen_bond_angstrom": 2.53, "share_of_its_oxygens_on_Si": 0.06, "share_of_its_oxygens_on_Hf": 0.56}, "Te": {"effective_coordination_number": 3.04, "oxygen_bond_angstrom": 1.897, "share_of_its_oxygens_on_Si": 0.19, "share_of_its_oxygens_on_Hf": 0.38}}, "Si_O_Si_bridges": 46, "oxygens_on_one_Si": 4, "O_O_bonds": 0}, "structure_from_the_learned_potentials": {"cell_angstrom": [10.5, 10.5, 30.0], "elements": "Si O O O O O O O O O Si O Si O O Si Si Si O O O O Si O O O O O Si O O Si O O O Si Si O O O O O O O O Si O Si O O Si Si Si O Si Si Si Si O O Si O O Si O O O Si O O Si O O O Hf Hf Hf O O Hf Hf O O O O Hf O O O Hf O O Hf O O O Hf O O Hf Hf Hf O Hf O O O O Hf O Hf O O O Hf Hf O O O O Hf O Hf O Hf O O O O Hf O O O O O O O Hf O O O O Hf Hf O Te O Te O O O Te O La Te O O O O O O O La O Te O Te", "tags": "10111111100010110000100100100100111111000100100010111111100011001100011121121111111122221112121212122121122122222111212221212212122211211121122211111111111111111111111", "positions_angstrom": [[6.806, 4.308, 11.566], [1.604, 3.578, 8.642], [9.061, 1.618, 9.624], [10.291, 3.595, 10.682], [9.866, 7.039, 11.984], [8.083, 9.821, 10.004], [6.864, 0.195, 12.383], [6.019, 4.637, 10.174], [5.582, 9.278, 10.561], [5.848, 6.997, 9.005], [1.526, 3.075, 7.109], [8.261, 9.441, 5.378], [9.268, 2.384, 11.019], [1.726, 1.472, 7.044], [2.935, 8.621, 15.439], [0.548, 8.128, 11.806], [8.939, 3.014, 6.024], [4.393, 4.19, 7.051], [9.164, 0.213, 7.501], [5.529, 4.785, 5.993], [4.045, 0.872, 10.499], [5.599, 0.946, 6.207], [9.341, 0.075, 5.884], [0.804, 0.93, 14.458], [7.541, 5.536, 7.562], [2.897, 3.779, 6.446], [5.638, 4.012, 12.66], [0.413, 10.182, 5.622], [8.28, 0.438, 8.822], [1.958, 7.398, 12.176], [4.138, 5.215, 8.284], [7.196, 8.347, 6.01], [1.665, 5.346, 10.646], [7.529, 8.189, 11.918], [1.495, 0.607, 9.832], [0.614, 0.503, 12.927], [1.588, 9.518, 9.45], [7.573, 9.061, 16.65], [1.435, 9.415, 7.862], [3.192, 10.084, 5.974], [8.231, 4.339, 5.321], [9.979, 1.426, 12.153], [5.116, 2.912, 7.747], [6.744, 0.899, 8.536], [8.374, 6.79, 9.78], [7.1, 5.345, 6.003], [7.702, 2.66, 7.048], [7.386, 6.855, 8.506], [3.039, 9.002, 9.971], [7.171, 6.848, 5.323], [1.311, 3.85, 10.196], [4.977, 5.754, 9.563], [2.528, 1.286, 10.897], [7.825, 3.03, 11.487], [4.36, 9.926, 9.784], [8.364, 6.902, 11.402], [7.024, 9.558, 11.225], [1.708, 10.411, 6.605], [7.702, 8.119, 7.54], [9.097, 1.572, 5.232], [4.454, 4.525, 13.704], [3.184, 5.155, 12.878], [4.488, 10.1, 8.202], [6.295, 1.896, 7.345], [0.516, 8.633, 10.256], [2.128, 0.67, 12.33], [5.653, 8.899, 6.028], [4.717, 10.113, 6.593], [10.487, 3.394, 6.535], [2.357, 2.873, 10.971], [2.726, 6.07, 11.627], [4.049, 6.343, 10.738], [4.701, 5.877, 24.767], [1.131, 5.798, 20.981], [5.152, 5.858, 19.455], [6.14, 9.38, 23.241], [10.095, 2.35, 18.806], [5.307, 5.604, 17.281], [5.013, 0.034, 14.818], [7.753, 0.609, 20.602], [2.544, 7.628, 20.569], [8.953, 5.89, 20.886], [6.429, 2.362, 21.114], [6.409, 5.888, 21.111], [2.26, 5.879, 24.716], [0.89, 2.379, 23.235], [9.952, 9.378, 24.767], [5.025, 0.63, 22.949], [3.891, 4.173, 19.03], [5.218, 2.546, 19.374], [8.903, 9.399, 20.866], [10.274, 7.629, 22.953], [5.202, 9.184, 19.33], [5.026, 7.628, 22.954], [3.574, 9.597, 20.423], [10.276, 4.13, 22.951], [10.313, 9.355, 19.338], [2.26, 2.379, 24.709], [3.959, 7.534, 19.024], [8.806, 4.127, 24.344], [6.143, 2.378, 23.246], [7.9, 4.124, 20.634], [9.952, 5.878, 24.767], [7.825, 7.605, 20.646], [1.179, 7.672, 19.17], [5.026, 4.127, 22.953], [2.301, 0.626, 22.754], [1.25, 3.953, 18.91], [0.891, 5.88, 23.241], [2.26, 9.382, 24.714], [3.554, 4.126, 24.341], [7.511, 2.381, 24.723], [7.554, 4.124, 22.76], [6.2, 0.616, 19.176], [2.422, 4.084, 20.563], [10.364, 5.937, 19.302], [7.553, 0.634, 22.76], [3.602, 2.153, 20.476], [7.552, 7.628, 22.759], [4.701, 9.378, 24.765], [3.554, 0.627, 24.339], [8.915, 0.466, 18.851], [6.14, 5.877, 23.243], [8.929, 2.308, 20.583], [3.555, 7.627, 24.342], [7.51, 9.382, 24.714], [6.354, 9.342, 21.077], [2.304, 4.13, 22.755], [1.11, 9.369, 21.104], [8.805, 7.628, 24.343], [9.954, 2.377, 24.764], [10.274, 0.628, 22.949], [6.438, 7.579, 19.154], [6.88, 1.962, 14.57], [4.701, 2.376, 24.768], [4.736, 9.718, 17.339], [1.166, 2.44, 21.162], [2.221, 0.68, 20.699], [7.511, 5.88, 24.716], [0.982, 0.676, 19.153], [6.463, 4.14, 19.212], [2.303, 7.628, 22.759], [0.89, 9.379, 23.239], [8.806, 0.628, 24.344], [1.124, 4.322, 15.26], [4.689, 6.845, 16.076], [9.172, 7.61, 19.083], [3.465, 10.261, 16.044], [8.984, 0.423, 15.446], [0.06, 6.121, 17.121], [3.637, 5.85, 20.857], [9.265, 9.038, 15.888], [4.06, 3.298, 14.635], [6.925, 0.915, 16.851], [10.02, 2.162, 15.516], [8.834, 2.451, 17.096], [0.252, 9.412, 12.763], [9.24, 4.239, 19.042], [7.681, 5.584, 12.025], [0.833, 2.061, 16.87], [5.1, 5.831, 14.493], [0.018, 9.291, 17.216], [2.928, 3.442, 16.887], [4.798, 2.106, 17.442], [5.601, 1.354, 13.443], [2.917, 5.975, 16.294], [1.057, 6.143, 15.574]]}, "structure_after_r2SCAN": {"cell_angstrom": [10.5, 10.5, 30.0], "elements": "Si O O O O O O O O O Si O Si O O Si Si Si O O O O Si O O O O O Si O O Si O O O Si Si O O O O O O O O Si O Si O O Si Si Si O Si Si Si Si O O Si O O Si O O O Si O O Si O O O Hf Hf Hf O O Hf Hf O O O O Hf O O O Hf O O Hf O O O Hf O O Hf Hf Hf O Hf O O O O Hf O Hf O O O Hf Hf O O O O Hf O Hf O Hf O O O O Hf O O O O O O O Hf O O O O Hf Hf O Te O Te O O O Te O La Te O O O O O O O La O Te O Te", "tags": "10111111100010110000100100100100111111000100100010111111100011001100011121121111111122221112121212122121122122222111212221212212122211211121122211111111111111111111111", "positions_angstrom": [[6.804, 4.274, 11.549], [1.604, 3.578, 8.642], [9.063, 1.631, 9.588], [10.292, 3.585, 10.68], [9.872, 6.986, 11.96], [8.098, 9.813, 9.99], [6.882, 0.167, 12.371], [6.028, 4.623, 10.148], [5.603, 9.27, 10.537], [5.848, 6.997, 9.005], [1.526, 3.075, 7.109], [8.261, 9.441, 5.378], [9.271, 2.368, 11.001], [1.726, 1.472, 7.044], [2.959, 8.279, 15.182], [0.557, 8.073, 11.777], [8.939, 3.014, 6.024], [4.393, 4.19, 7.051], [9.164, 0.213, 7.501], [5.529, 4.785, 5.993], [4.044, 0.866, 10.479], [5.599, 0.946, 6.207], [9.341, 0.075, 5.884], [0.781, 0.852, 14.408], [7.541, 5.536, 7.562], [2.897, 3.779, 6.446], [5.64, 3.96, 12.628], [0.413, 10.182, 5.622], [8.28, 0.438, 8.822], [1.963, 7.352, 12.162], [4.138, 5.215, 8.284], [7.196, 8.347, 6.01], [1.672, 5.339, 10.598], [7.536, 8.158, 11.889], [1.489, 0.581, 9.821], [0.605, 0.453, 12.88], [1.596, 9.493, 9.451], [7.455, 8.675, 16.328], [1.435, 9.415, 7.862], [3.192, 10.084, 5.974], [8.231, 4.339, 5.321], [9.982, 1.376, 12.094], [5.116, 2.912, 7.747], [6.744, 0.899, 8.536], [8.385, 6.766, 9.763], [7.1, 5.345, 6.003], [7.702, 2.66, 7.048], [7.386, 6.855, 8.506], [3.052, 8.99, 9.965], [7.171, 6.848, 5.323], [1.31, 3.834, 10.199], [4.984, 5.747, 9.566], [2.526, 1.261, 10.886], [7.829, 3.007, 11.456], [4.37, 9.916, 9.787], [8.367, 6.868, 11.389], [7.04, 9.543, 11.22], [1.708, 10.411, 6.605], [7.702, 8.119, 7.54], [9.097, 1.572, 5.232], [4.407, 4.396, 13.646], [3.148, 5.032, 12.806], [4.488, 10.1, 8.202], [6.295, 1.896, 7.345], [0.533, 8.571, 10.223], [2.129, 0.616, 12.302], [5.653, 8.899, 6.028], [4.717, 10.113, 6.593], [10.487, 3.394, 6.535], [2.349, 2.847, 10.957], [2.728, 6.025, 11.612], [4.059, 6.327, 10.742], [4.504, 5.307, 24.594], [0.961, 5.263, 20.836], [4.981, 5.292, 19.298], [5.943, 8.81, 23.068], [10.015, 1.82, 18.786], [4.979, 4.99, 17.141], [4.948, -0.186, 14.673], [7.588, 0.044, 20.453], [2.354, 7.082, 20.387], [8.774, 5.349, 20.736], [6.236, 1.798, 20.95], [6.237, 5.322, 20.933], [2.062, 5.309, 24.543], [0.692, 1.809, 23.062], [9.755, 8.809, 24.594], [4.828, 0.06, 22.776], [3.732, 3.599, 18.935], [5.034, 1.972, 19.24], [8.73, 8.833, 20.696], [10.077, 7.059, 22.78], [5.036, 8.649, 19.164], [4.829, 7.058, 22.781], [3.399, 9.027, 20.243], [10.078, 3.56, 22.778], [10.123, 8.789, 19.142], [2.062, 1.81, 24.536], [3.789, 6.986, 18.796], [8.608, 3.558, 24.171], [5.946, 1.809, 23.072], [7.714, 3.574, 20.484], [9.755, 5.308, 24.594], [7.647, 7.048, 20.472], [1.016, 7.103, 18.968], [4.828, 3.558, 22.78], [2.104, 0.057, 22.58], [1.105, 3.489, 18.792], [0.694, 5.31, 23.068], [2.062, 8.813, 24.541], [3.356, 3.557, 24.168], [7.313, 1.812, 24.55], [7.356, 3.554, 22.587], [6.047, 0.07, 19.017], [2.254, 3.542, 20.428], [10.192, 5.378, 19.164], [7.356, 0.064, 22.587], [3.412, 1.573, 20.327], [7.355, 7.059, 22.586], [4.503, 8.808, 24.592], [3.356, 0.057, 24.166], [8.768, -0.084, 18.708], [5.942, 5.308, 23.07], [8.739, 1.743, 20.469], [3.357, 7.057, 24.17], [7.313, 8.812, 24.541], [6.168, 8.777, 20.894], [2.106, 3.56, 22.582], [0.922, 8.796, 20.912], [8.608, 7.058, 24.17], [9.756, 1.808, 24.591], [10.077, 0.058, 22.776], [6.258, 7.028, 18.955], [6.799, 1.801, 14.619], [4.504, 1.806, 24.594], [4.604, 9.289, 17.186], [0.935, 1.868, 20.927], [2.043, 0.097, 20.528], [7.313, 5.31, 24.543], [0.852, 0.08, 18.947], [6.292, 3.563, 19.042], [2.106, 7.058, 22.586], [0.693, 8.809, 23.066], [8.609, 0.058, 24.171], [1.045, 3.959, 15.006], [4.454, 6.474, 16.18], [8.993, 7.054, 18.909], [3.41, 9.905, 15.876], [8.968, 0.081, 15.246], [-0.134, 5.447, 16.989], [3.467, 5.33, 20.683], [9.141, 8.683, 15.579], [4.036, 3.087, 14.478], [6.859, 0.466, 16.753], [9.89, 1.887, 15.488], [8.719, 1.941, 17.06], [0.242, 9.364, 12.706], [9.092, 3.672, 18.952], [7.678, 5.553, 12.01], [0.707, 1.752, 16.819], [4.948, 5.688, 14.5], [-0.177, 8.721, 16.985], [2.847, 3.072, 16.749], [4.605, 1.588, 17.282], [5.545, 1.249, 13.452], [2.666, 5.661, 16.234], [0.845, 5.722, 15.474]]}, "run_times": ["melt and quench of 2 cells with the learned potential PET-MAD, 64 runs (167 atoms): 2,096 to 5,328 s each on 4 vCPUs (AMD EPYC, Intel Xeon).", "r²SCAN relaxation, 128 runs (167 atoms): 142 to 1,165 s each on 16 vCPUs (AMD EPYC, Intel Xeon).", "HSE06 single point, 4 runs (167 atoms): 651 to 1,505 s each on 16 vCPUs (AMD EPYC, Intel Xeon)."]}